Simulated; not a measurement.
{"material": "amorphous Ta₀.₇Si₀.₃O₂.₃₅ on InGaAs₂", "family": "amorphous insulators on silicon, germanium and other cubic channels", "design": {"channel": "InGaAs2", "host": "Ta", "guest": "Si", "share": 0.3, "nitrogen": 0}, "what": "one periodic stack of amorphous Ta₀.₇Si₀.₃O₂.₃₅ and InGaAs₂(001), with two interfaces", "formula": "Ga24In24Ta30As40O113Si13", "method": "A stack is periodic, with two abrupt interfaces on InGaAs₂(001), and has no native oxide, interlayer, hydrogen or fixed charge. Both of the channel's faces end in Ga and In. The insulator has just enough extra anions to take the electrons of the faces' cut bonds. The channel is an unstrained, ordered cell of eight atoms, and not a random alloy. The insulator was melted and quenched between the faces by the learned potential PET-MAD, with every mass set to 25 u, under restraints that keep the channel whole, its back bonds free of anions, the anions apart and the film unpolarised. Then r²SCAN relaxed it for up to about eight steps at one k-point, with the channel's inner planes held, and lined up the two sides by the potentials at their atoms. The insulator's edges are medians over 6 cells of the glass alone, which PET-MAD quenched and r²SCAN relaxed. They are from PBE0 with 1/ε∞ of exact exchange, in one snapshot of PET-MAD's zero-point and 300 K vibrations. The channel's edges are HSE06's at r²SCAN's lattice, with the valence edge raised as spin–orbit coupling raises r²SCAN's. The code is our DFT code, but for the channel's lattice and spin–orbit shift and the glass's ε∞, which are VASP's.", "check_against_measurements": {"summary": "This method failed its check, against internal photoemission from one group on 12 channels and photoemission from seven groups on silicon. Between channels, a change in the insulator's conduction edge over the channel's valence edge was 0.68 eV off (root mean square), where 0.5 was allowed and predicting no change gives 0.70. A change of insulator was 0.69 eV off for electrons, against 0.64, and 0.87 for holes, against 0.92. Without silica, both were about twice as far off as predicting no change. Against internal photoemission, the conduction edges of insulators other than silica lay 0.5 eV too low on silicon, on average, and 0.5 eV too high on germanium. Barriers for holes were 0.7 eV too high on average, and Al₂O₃'s and HfO₂'s on silicon 0.9 to 2.3 eV too high. Nine of the alloy channels weren't compared, SiGe among them. The channel's gap, which the barrier for electrons subtracts, is unchecked, as are the density, the permittivity and the bonds.", "properties": {}}, "caveats": ["The potential feels no long-range field, and it sets where the ions near the interface end up, and so the interface's dipole. Melting eight pairs again in r²SCAN moved their mean barriers by up to 0.7 eV, and the standard errors leave that out.", "A stack has a gap if r²SCAN gives it over 0.3 eV at its one k-point. The others are averaged in, and the mean is unsound if they are the majority.", "By our own rule, a cell is partly crystallised if its cations' strongest Bragg peak is over half a perfect crystal's. Glassy ones have 0.15 to 0.4 of it, and some lie between.", "The hybrid's gaps of these glasses can miss those of real films by about 2 eV either way. Silica's is 9.9 eV against a measured 8.9 (Afanas'ev and Stesmans, 2000)."], "this_stack": {"electron_barrier_ev": 2.711, "hole_barrier_ev": 2.952, "r2scan_gap_at_one_k_point_ev": 1.503}, "mean_of_all_stacks": {"electron_barrier_ev": 2.303, "hole_barrier_ev": 3.362, "percent_with_a_gap": 100.0}, "partly_crystallised": false, "strongest_bragg_peak_of_the_cations": 0.192, "mean_atom_of_the_channel_faces": {"bonds_to_insulator_anions": 2.188, "bonds_to_insulator_cations": 0.188, "bonds_along_the_face": 0.0, "share_with_under_four_bonds": 0.0}, "largest_force_left_ev_angstrom": 0.059, "quench_ps": 13.8, "structure_from_learned_potential": {"lattice_angstrom": [[11.782, 0.0, 0.0], [0.0, 11.782, 0.0], [0.0, 0.0, 33.732]], "sites_fractional": [["Ga", 0.9432, 0.9793, 0.4367], ["In", 0.285, 0.2299, 0.4479], ["Ga", 0.9696, 0.4814, 0.4388], ["In", 0.276, 0.7844, 0.4299], ["Ga", 0.4998, 0.9806, 0.4279], ["In", 0.7472, 0.2752, 0.4501], ["Ga", 0.5263, 0.5302, 0.4226], ["In", 0.7487, 0.7382, 0.4359], ["As", 0.1178, 0.3572, 0.4039], ["As", 0.3905, 0.1235, 0.391], ["As", 0.0994, 0.8773, 0.3949], ["As", 0.3841, 0.6376, 0.3867], ["As", 0.6179, 0.3668, 0.3913], ["As", 0.8679, 0.1371, 0.3972], ["As", 0.6179, 0.858, 0.3885], ["As", 0.8904, 0.6237, 0.3916], ["Ga", 0.0015, 0.2459, 0.353], ["In", 0.2437, 0.999, 0.3503], ["Ga", 0.0031, 0.7486, 0.3485], ["In", 0.2402, 0.491, 0.3529], ["Ga", 0.5015, 0.2503, 0.3477], ["In", 0.7497, 0.0024, 0.3502], ["Ga", 0.5005, 0.7508, 0.344], ["In", 0.7509, 0.4987, 0.3494], ["As", 0.1151, 0.125, 0.3056], ["As", 0.385, 0.375, 0.3056], ["As", 0.1151, 0.625, 0.3056], ["As", 0.385, 0.875, 0.3056], ["As", 0.6151, 0.125, 0.3056], ["As", 0.885, 0.375, 0.3056], ["As", 0.6151, 0.625, 0.3056], ["As", 0.885, 0.875, 0.3056], ["Ga", 0.0, 0.0, 0.262], ["In", 0.25, 0.25, 0.262], ["Ga", 0.0, 0.5, 0.262], ["In", 0.25, 0.75, 0.262], ["Ga", 0.5, 0.0, 0.262], ["In", 0.75, 0.25, 0.262], ["Ga", 0.5, 0.5, 0.262], ["In", 0.75, 0.75, 0.262], ["As", 0.1151, 0.375, 0.2183], ["As", 0.385, 0.125, 0.2183], ["As", 0.1151, 0.875, 0.2183], ["As", 0.385, 0.625, 0.2183], ["As", 0.6151, 0.375, 0.2183], ["As", 0.885, 0.125, 0.2183], ["As", 0.6151, 0.875, 0.2183], ["As", 0.885, 0.625, 0.2183], ["Ga", 0.0, 0.25, 0.1746], ["In", 0.25, 0.0, 0.1746], ["Ga", 0.0, 0.75, 0.1746], ["In", 0.25, 0.5, 0.1746], ["Ga", 0.5, 0.25, 0.1746], ["In", 0.75, 0.0, 0.1746], ["Ga", 0.5, 0.75, 0.1746], ["In", 0.75, 0.5, 0.1746], ["As", 0.1151, 0.125, 0.131], ["As", 0.385, 0.375, 0.131], ["As", 0.1151, 0.625, 0.131], ["As", 0.385, 0.875, 0.131], ["As", 0.6151, 0.125, 0.131], ["As", 0.885, 0.375, 0.131], ["As", 0.6151, 0.625, 0.131], ["As", 0.885, 0.875, 0.131], ["Ga", 0.9947, 0.0025, 0.0873], ["In", 0.2523, 0.2497, 0.088], ["Ga", 0.0029, 0.4996, 0.091], ["In", 0.2477, 0.7583, 0.0842], ["Ga", 0.4929, 0.0017, 0.0865], ["In", 0.7505, 0.2477, 0.0882], ["Ga", 0.4972, 0.5071, 0.0862], ["In", 0.7428, 0.755, 0.0859], ["As", 0.115, 0.3795, 0.0471], ["As", 0.3846, 0.1311, 0.0417], ["As", 0.1191, 0.8994, 0.0431], ["As", 0.381, 0.6293, 0.0381], ["As", 0.6269, 0.3854, 0.0463], ["As", 0.875, 0.1239, 0.0413], ["As", 0.5931, 0.87, 0.0412], ["As", 0.897, 0.6291, 0.0498], ["Ga", 0.0011, 0.2571, 0.0043], ["In", 0.2199, 0.0569, 0.994], ["Ga", 0.0029, 0.7604, 0.0074], ["In", 0.2481, 0.4915, 0.9987], ["Ga", 0.5008, 0.2711, 0.0063], ["In", 0.7377, 0.9825, 0.0009], ["Ga", 0.5077, 0.7332, 0.9899], ["In", 0.7985, 0.4778, 0.0082], ["Ta", 0.5394, 0.8763, 0.6516], ["O", 0.4238, 0.7938, 0.682], ["O", 0.1443, 0.3697, 0.5608], ["O", 0.1944, 0.9347, 0.5278], ["O", 0.3171, 0.2101, 0.9348], ["Si", 0.8795, 0.9057, 0.9446], ["O", 0.3853, 0.363, 0.9863], ["O", 0.2966, 0.5921, 0.677], ["Si", 0.091, 0.2969, 0.675], ["Ta", 0.6849, 0.5594, 0.8481], ["O", 0.9069, 0.6442, 0.6501], ["Ta", 0.9688, 0.5708, 0.8415], ["O", 0.0041, 0.0294, 0.8683], ["Ta", 0.8921, 0.4019, 0.918], ["O", 0.3001, 0.9018, 0.98], ["O", 0.5144, 0.2316, 0.6995], ["O", 0.5174, 0.1816, 0.6137], ["O", 0.8405, 0.4268, 0.4654], ["Si", 0.2653, 0.4667, 0.6608], ["O", 0.9618, 0.2924, 0.6909], ["O", 0.8477, 0.7149, 0.581], ["O", 0.8085, 0.4879, 0.707], ["O", 0.9618, 0.079, 0.758], ["O", 0.2155, 0.7706, 0.7347], ["O", 0.3826, 0.9123, 0.4587], ["Ta", 0.8178, 0.5622, 0.605], ["Ta", 0.0767, 0.3125, 0.8513], ["O", 0.019, 0.1974, 0.8181], ["O", 0.773, 0.9827, 0.7236], ["Ta", 0.8425, 0.7795, 0.5323], ["O", 0.8086, 0.6893, 0.8362], ["O", 0.1638, 0.9946, 0.8023], ["O", 0.9532, 0.4011, 0.8166], ["O", 0.1638, 0.1882, 0.878], ["O", 0.2408, 0.0874, 0.4821], ["O", 0.4395, 0.768, 0.9418], ["O", 0.0326, 0.4433, 0.8841], ["O", 0.845, 0.9367, 0.5366], ["Si", 0.4437, 0.6335, 0.8038], ["O", 0.7627, 0.1914, 0.6924], ["Si", 0.4586, 0.0197, 0.7669], ["O", 0.52, 0.0692, 0.8061], ["O", 0.1758, 0.2328, 0.7052], ["O", 0.3396, 0.1367, 0.662], ["O", 0.7732, 0.1496, 0.4942], ["O", 0.0594, 0.6852, 0.9636], ["O", 0.3764, 0.1074, 0.7446], ["Ta", 0.0491, 0.108, 0.9156], ["Ta", 0.5917, 0.3256, 0.9144], ["Ta", 0.3411, 0.6942, 0.7166], ["O", 0.9579, 0.8311, 0.9157], ["O", 0.0059, 0.7612, 0.5203], ["O", 0.6353, 0.3695, 0.4897], ["Ta", 0.8177, 0.3529, 0.6757], ["O", 0.8103, 0.6631, 0.4915], ["Ta", 0.1333, 0.6443, 0.7704], ["O", 0.5973, 0.0124, 0.4679], ["Ta", 0.4685, 0.4165, 0.5058], ["Ta", 0.34, 0.2281, 0.7079], ["O", 0.6425, 0.6616, 0.9786], ["O", 0.8291, 0.2966, 0.7575], ["Ta", 0.622, 0.1896, 0.8237], ["O", 0.7609, 0.2789, 0.83], ["O", 0.579, 0.5361, 0.5271], ["O", 0.9745, 0.2536, 0.9027], ["O", 0.4022, 0.5037, 0.8142], ["Ta", 0.3157, 0.1123, 0.8894], ["O", 0.7284, 0.1066, 0.7874], ["O", 0.3702, 0.2029, 0.8486], ["O", 0.6471, 0.5906, 0.4507], ["O", 0.5958, 0.1921, 0.878], ["O", 0.8136, 0.9051, 0.4604], ["Ta", 0.0186, 0.0362, 0.8108], ["O", 0.2931, 0.9434, 0.8646], ["O", 0.6821, 0.5729, 0.6233], ["Ta", 0.1569, 0.2144, 0.5826], ["O", 0.76, 0.4861, 0.801], ["Si", 0.0636, 0.7406, 0.9193], ["O", 0.1919, 0.7876, 0.9126], ["O", 0.8846, 0.852, 0.9897], ["O", 0.1459, 0.7729, 0.8071], ["O", 0.4517, 0.8466, 0.5388], ["O", 0.2314, 0.4319, 0.9413], ["O", 0.9578, 0.6532, 0.7896], ["O", 0.0967, 0.1769, 0.9715], ["Ta", 0.6055, 0.1854, 0.6594], ["O", 0.6145, 0.4323, 0.8666], ["O", 0.6069, 0.4639, 0.9464], ["O", 0.8784, 0.4231, 0.6309], ["O", 0.5317, 0.3035, 0.8037], ["O", 0.1755, 0.5863, 0.5559], ["O", 0.408, 0.2792, 0.4879], ["O", 0.0873, 0.1434, 0.5373], ["O", 0.3764, 0.9141, 0.7791], ["Ta", 0.7234, 0.0058, 0.5023], ["Ta", 0.3695, 0.1012, 0.6075], ["O", 0.8534, 0.7427, 0.732], ["O", 0.5717, 0.2347, 0.9599], ["O", 0.8091, 0.5358, 0.9489], ["O", 0.0821, 0.24, 0.631], ["O", 0.1345, 0.4274, 0.6699], ["Ta", 0.3492, 0.9518, 0.5149], ["O", 0.6247, 0.9933, 0.5484], ["O", 0.3349, 0.3196, 0.7613], ["O", 0.5927, 0.8198, 0.6021], ["O", 0.2791, 0.4796, 0.6136], ["O", 0.6942, 0.8299, 0.773], ["Ta", 0.8378, 0.775, 0.79], ["O", 0.0247, 0.0085, 0.48], ["O", 0.5522, 0.9698, 0.7368], ["O", 0.3106, 0.2504, 0.5865], ["O", 0.7997, 0.5059, 0.5503], ["O", 0.672, 0.7951, 0.5275], ["Si", 0.6678, 0.8967, 0.7309], ["O", 0.4333, 0.3693, 0.9065], ["O", 0.3641, 0.7281, 0.8258], ["O", 0.9185, 0.9006, 0.8055], ["O", 0.9228, 0.3691, 0.9752], ["O", 0.1904, 0.0261, 0.9262], ["O", 0.2611, 0.5704, 0.7546], ["Ta", 0.9022, 0.6188, 0.703], ["O", 0.3474, 0.3731, 0.6802], ["Ta", 0.2739, 0.8631, 0.8169], ["O", 0.6854, 0.3226, 0.6447], ["O", 0.5722, 0.6402, 0.8206], ["O", 0.6461, 0.8195, 0.692], ["O", 0.3516, 0.4559, 0.5414], ["Si", 0.3381, 0.3468, 0.9402], ["O", 0.8401, 0.5048, 0.8748], ["Ta", 0.7178, 0.5164, 0.5016], ["O", 0.2119, 0.067, 0.5988], ["Si", 0.6756, 0.5821, 0.9413], ["O", 0.3955, 0.0658, 0.5464], ["Ta", 0.1204, 0.6575, 0.5104], ["Si", 0.239, 0.466, 0.5688], ["O", 0.0472, 0.5998, 0.7221], ["O", 0.7628, 0.3203, 0.9145], ["O", 0.4154, 0.011, 0.9172], ["Si", 0.5821, 0.8622, 0.556], ["O", 0.4238, 0.4976, 0.4629], ["O", 0.4221, 0.9533, 0.6225], ["O", 0.0289, 0.6625, 0.8812], ["O", 0.115, 0.55, 0.8169], ["Si", 0.1274, 0.0459, 0.5067], ["O", 0.0619, 0.5537, 0.476], ["O", 0.6657, 0.6387, 0.8985], ["Ta", 0.327, 0.8729, 0.9282], ["O", 0.2152, 0.356, 0.8316], ["O", 0.2398, 0.7292, 0.4866], ["O", 0.7477, 0.9379, 0.9411], ["O", 0.9444, 0.0289, 0.947], ["Ta", 0.818, 0.1287, 0.7434], ["Ta", 0.3714, 0.3465, 0.8118], ["O", 0.4532, 0.6678, 0.7569], ["O", 0.6108, 0.0203, 0.6593], ["Si", 0.825, 0.3636, 0.7996]]}, "structure_after_r2scan": {"lattice_angstrom": [[11.782, 0.0, 0.0], [0.0, 11.782, 0.0], [0.0, 0.0, 33.732]], "sites_fractional": [["Ga", 0.948, 0.9754, 0.4377], ["In", 0.2862, 0.2301, 0.4474], ["Ga", 0.9718, 0.481, 0.4391], ["In", 0.2808, 0.7867, 0.4309], ["Ga", 0.5057, 0.9824, 0.4286], ["In", 0.7509, 0.272, 0.4506], ["Ga", 0.5288, 0.5304, 0.4234], ["In", 0.7502, 0.7368, 0.4379], ["As", 0.1183, 0.3553, 0.4036], ["As", 0.3942, 0.1237, 0.391], ["As", 0.1018, 0.8744, 0.3954], ["As", 0.3862, 0.6383, 0.3873], ["As", 0.6191, 0.3656, 0.3922], ["As", 0.871, 0.1348, 0.3981], ["As", 0.6203, 0.8565, 0.3893], ["As", 0.8917, 0.6242, 0.3923], ["Ga", 0.001, 0.245, 0.3528], ["In", 0.2447, 0.9996, 0.351], ["Ga", 0.0027, 0.7478, 0.3486], ["In", 0.2408, 0.4912, 0.3534], ["Ga", 0.5029, 0.2519, 0.3477], ["In", 0.7503, 0.0028, 0.3508], ["Ga", 0.5016, 0.7516, 0.3444], ["In", 0.7513, 0.4989, 0.3502], ["As", 0.1151, 0.125, 0.3056], ["As", 0.385, 0.375, 0.3056], ["As", 0.1151, 0.625, 0.3056], ["As", 0.385, 0.875, 0.3056], ["As", 0.6151, 0.125, 0.3056], ["As", 0.885, 0.375, 0.3056], ["As", 0.6151, 0.625, 0.3056], ["As", 0.885, 0.875, 0.3056], ["Ga", 0.0, 0.0, 0.262], ["In", 0.25, 0.25, 0.262], ["Ga", 0.0, 0.5, 0.262], ["In", 0.25, 0.75, 0.262], ["Ga", 0.5, 0.0, 0.262], ["In", 0.75, 0.25, 0.262], ["Ga", 0.5, 0.5, 0.262], ["In", 0.75, 0.75, 0.262], ["As", 0.1151, 0.375, 0.2183], ["As", 0.385, 0.125, 0.2183], ["As", 0.1151, 0.875, 0.2183], ["As", 0.385, 0.625, 0.2183], ["As", 0.6151, 0.375, 0.2183], ["As", 0.885, 0.125, 0.2183], ["As", 0.6151, 0.875, 0.2183], ["As", 0.885, 0.625, 0.2183], ["Ga", 0.0, 0.25, 0.1746], ["In", 0.25, 0.0, 0.1746], ["Ga", 0.0, 0.75, 0.1746], ["In", 0.25, 0.5, 0.1746], ["Ga", 0.5, 0.25, 0.1746], ["In", 0.75, 0.0, 0.1746], ["Ga", 0.5, 0.75, 0.1746], ["In", 0.75, 0.5, 0.1746], ["As", 0.1151, 0.125, 0.131], ["As", 0.385, 0.375, 0.131], ["As", 0.1151, 0.625, 0.131], ["As", 0.385, 0.875, 0.131], ["As", 0.6151, 0.125, 0.131], ["As", 0.885, 0.375, 0.131], ["As", 0.6151, 0.625, 0.131], ["As", 0.885, 0.875, 0.131], ["Ga", 0.994, 0.0026, 0.0872], ["In", 0.2526, 0.2494, 0.0876], ["Ga", 0.0022, 0.4998, 0.0907], ["In", 0.2489, 0.7575, 0.0843], ["Ga", 0.4924, 0.0019, 0.0862], ["In", 0.75, 0.248, 0.0881], ["Ga", 0.4968, 0.5068, 0.0861], ["In", 0.7428, 0.7548, 0.0859], ["As", 0.114, 0.3793, 0.0465], ["As", 0.3818, 0.1277, 0.0407], ["As", 0.116, 0.8949, 0.0431], ["As", 0.382, 0.6287, 0.0375], ["As", 0.625, 0.3846, 0.0458], ["As", 0.8741, 0.1227, 0.0408], ["As", 0.5931, 0.8691, 0.0409], ["As", 0.8939, 0.6265, 0.0491], ["Ga", 0.0003, 0.2557, 0.0041], ["In", 0.2147, 0.0503, 0.9941], ["Ga", 0.0007, 0.7553, 0.0067], ["In", 0.2465, 0.4914, 0.9983], ["Ga", 0.4978, 0.2699, 0.0061], ["In", 0.7391, 0.9801, 0.0005], ["Ga", 0.511, 0.7315, 0.9896], ["In", 0.7961, 0.4744, 0.0072], ["Ta", 0.545, 0.8728, 0.6507], ["O", 0.4275, 0.7895, 0.6815], ["O", 0.1485, 0.365, 0.5637], ["O", 0.1997, 0.9353, 0.5287], ["O", 0.315, 0.2109, 0.9341], ["Si", 0.879, 0.9023, 0.9442], ["O", 0.3832, 0.3629, 0.9861], ["O", 0.3089, 0.5798, 0.6789], ["Si", 0.0924, 0.2935, 0.6762], ["Ta", 0.6854, 0.5579, 0.8479], ["O", 0.9081, 0.643, 0.6491], ["Ta", 0.9674, 0.5677, 0.84], ["O", 0.0016, 0.0261, 0.8681], ["Ta", 0.8926, 0.4001, 0.9175], ["O", 0.2963, 0.8957, 0.9796], ["O", 0.5165, 0.2125, 0.7046], ["O", 0.5219, 0.1822, 0.6175], ["O", 0.8437, 0.4244, 0.4656], ["Si", 0.2756, 0.4572, 0.6607], ["O", 0.9667, 0.2983, 0.6944], ["O", 0.8441, 0.7107, 0.5803], ["O", 0.8163, 0.4985, 0.7118], ["O", 0.9633, 0.0759, 0.7572], ["O", 0.2205, 0.7648, 0.7338], ["O", 0.3871, 0.9161, 0.4593], ["Ta", 0.8161, 0.5581, 0.606], ["Ta", 0.0741, 0.3082, 0.8495], ["O", 0.0115, 0.1931, 0.8177], ["O", 0.7709, 0.9764, 0.7244], ["Ta", 0.8493, 0.7797, 0.5325], ["O", 0.8151, 0.6827, 0.8352], ["O", 0.1636, 0.9915, 0.8034], ["O", 0.95, 0.3987, 0.8139], ["O", 0.1612, 0.1837, 0.8767], ["O", 0.2452, 0.0902, 0.4836], ["O", 0.4403, 0.764, 0.9417], ["O", 0.031, 0.4396, 0.8818], ["O", 0.8503, 0.9369, 0.5389], ["Si", 0.4425, 0.6298, 0.8048], ["O", 0.7736, 0.1814, 0.6901], ["Si", 0.4579, 0.012, 0.768], ["O", 0.5215, 0.0648, 0.8063], ["O", 0.1769, 0.2263, 0.706], ["O", 0.3423, 0.1252, 0.6637], ["O", 0.7816, 0.1476, 0.4947], ["O", 0.0592, 0.6805, 0.9628], ["O", 0.371, 0.0974, 0.7467], ["Ta", 0.0475, 0.106, 0.9155], ["Ta", 0.5926, 0.3242, 0.9142], ["Ta", 0.3478, 0.6896, 0.7163], ["O", 0.958, 0.8276, 0.9156], ["O", 0.0114, 0.7561, 0.5217], ["O", 0.6395, 0.3661, 0.4899], ["Ta", 0.8163, 0.3558, 0.6836], ["O", 0.8139, 0.6597, 0.4931], ["Ta", 0.1358, 0.6409, 0.7686], ["O", 0.6051, 0.0114, 0.4684], ["Ta", 0.4738, 0.4123, 0.5052], ["Ta", 0.3395, 0.2177, 0.7091], ["O", 0.6463, 0.661, 0.9782], ["O", 0.8169, 0.2991, 0.7534], ["Ta", 0.6232, 0.1861, 0.8236], ["O", 0.76, 0.2784, 0.8276], ["O", 0.5831, 0.532, 0.5272], ["O", 0.9748, 0.2518, 0.902], ["O", 0.4033, 0.4991, 0.8146], ["Ta", 0.3138, 0.1101, 0.8898], ["O", 0.732, 0.1039, 0.7873], ["O", 0.3698, 0.2014, 0.8491], ["O", 0.6507, 0.589, 0.4514], ["O", 0.599, 0.1907, 0.878], ["O", 0.8218, 0.899, 0.463], ["Ta", 0.0176, 0.0315, 0.811], ["O", 0.2931, 0.9404, 0.8651], ["O", 0.6796, 0.5733, 0.6225], ["Ta", 0.1582, 0.2097, 0.5853], ["O", 0.7552, 0.4856, 0.7996], ["Si", 0.063, 0.7363, 0.9185], ["O", 0.1908, 0.7843, 0.9114], ["O", 0.8842, 0.8498, 0.9895], ["O", 0.1436, 0.7702, 0.8057], ["O", 0.4573, 0.8495, 0.5388], ["O", 0.2307, 0.4323, 0.9406], ["O", 0.9564, 0.6449, 0.786], ["O", 0.0947, 0.1757, 0.9708], ["Ta", 0.609, 0.1836, 0.6634], ["O", 0.6151, 0.4311, 0.8665], ["O", 0.6098, 0.4633, 0.9461], ["O", 0.8672, 0.4204, 0.636], ["O", 0.5318, 0.2986, 0.8034], ["O", 0.1831, 0.58, 0.5552], ["O", 0.4161, 0.276, 0.4849], ["O", 0.0913, 0.141, 0.5392], ["O", 0.3772, 0.9061, 0.7811], ["Ta", 0.7298, 0.0049, 0.5037], ["Ta", 0.3745, 0.0992, 0.6085], ["O", 0.8653, 0.754, 0.7303], ["O", 0.5707, 0.2347, 0.9598], ["O", 0.8125, 0.5351, 0.948], ["O", 0.079, 0.2314, 0.6331], ["O", 0.1438, 0.4201, 0.6689], ["Ta", 0.3539, 0.9549, 0.5155], ["O", 0.6298, 0.9969, 0.5496], ["O", 0.3379, 0.315, 0.7608], ["O", 0.6013, 0.8194, 0.6011], ["O", 0.2892, 0.4781, 0.6139], ["O", 0.6946, 0.8177, 0.7723], ["Ta", 0.8413, 0.7703, 0.7884], ["O", 0.0308, 0.0099, 0.4803], ["O", 0.5504, 0.9597, 0.7378], ["O", 0.3121, 0.2484, 0.591], ["O", 0.803, 0.498, 0.5516], ["O", 0.6768, 0.8026, 0.525], ["Si", 0.6666, 0.8878, 0.7311], ["O", 0.4343, 0.3697, 0.9067], ["O", 0.3596, 0.7208, 0.8272], ["O", 0.9192, 0.8967, 0.8049], ["O", 0.9207, 0.3667, 0.975], ["O", 0.1888, 0.0249, 0.9265], ["O", 0.2636, 0.5653, 0.7554], ["Ta", 0.9099, 0.6252, 0.7025], ["O", 0.3547, 0.3594, 0.6795], ["Ta", 0.2718, 0.8574, 0.8181], ["O", 0.6717, 0.3359, 0.6595], ["O", 0.57, 0.6399, 0.8222], ["O", 0.6483, 0.8117, 0.692], ["O", 0.3557, 0.4441, 0.5415], ["Si", 0.3375, 0.3472, 0.9398], ["O", 0.8386, 0.4989, 0.8736], ["Ta", 0.7228, 0.513, 0.5025], ["O", 0.2178, 0.0623, 0.5999], ["Si", 0.6788, 0.5815, 0.9409], ["O", 0.4002, 0.0691, 0.5473], ["Ta", 0.1267, 0.654, 0.5104], ["Si", 0.2454, 0.4609, 0.5694], ["O", 0.0567, 0.5994, 0.7189], ["O", 0.7632, 0.3184, 0.9147], ["O", 0.4124, 0.0086, 0.9183], ["Si", 0.5881, 0.8649, 0.5554], ["O", 0.4264, 0.4982, 0.4638], ["O", 0.4283, 0.9497, 0.6216], ["O", 0.0267, 0.6581, 0.8806], ["O", 0.1134, 0.5483, 0.816], ["Si", 0.1322, 0.046, 0.5078], ["O", 0.0675, 0.5526, 0.4752], ["O", 0.6689, 0.6383, 0.8981], ["Ta", 0.3275, 0.8684, 0.9282], ["O", 0.2122, 0.3493, 0.8289], ["O", 0.2448, 0.729, 0.487], ["O", 0.7472, 0.9344, 0.9406], ["O", 0.9438, 0.0255, 0.9467], ["Ta", 0.8191, 0.1207, 0.7425], ["Ta", 0.3715, 0.3422, 0.8115], ["O", 0.4551, 0.6651, 0.7581], ["O", 0.6141, 0.0151, 0.6604], ["Si", 0.8208, 0.3642, 0.7969]]}, "definitions": "The barrier for holes is the channel's valence edge less the insulator's, and that for electrons is the insulator's conduction edge less the channel's. By our own rule, the glass's valence edge passes over one filled level for every 20 anions, which in oxides usually puts it 0.2 to 0.7 eV under the highest, and with nitrogen can put it further. Its conduction edge passes over up to as many empty levels that are spread over fewer than ten atoms.", "run_times": ["r²SCAN and HSE06 on the channel's crystal in our DFT code (8 atoms): 279 s on 16 vCPUs (AMD EPYC).", "melt, quench and vibrations of the glass with PET-MAD, 6 runs (104 atoms): 1,249 to 1,874 s each on 4 vCPUs (AMD EPYC, Intel Xeon).", "r²SCAN relaxation of the glass in our DFT code, 6 runs (104 atoms): 142 to 403 s each on 16 vCPUs (AMD EPYC, Intel Xeon).", "levels of the glass in our DFT code, once with HSE06 and twice with dielectric-dependent PBE0, 6 runs (104 atoms): 232 to 567 s each on 16 vCPUs (AMD EPYC, Intel Xeon).", "melt and quench of the insulator on the channel with PET-MAD, 10 runs (244 atoms): 853 to 1,326 s each on 16 vCPUs (AMD EPYC, Intel Xeon).", "r²SCAN relaxation of the stack in our DFT code, 10 runs (244 atoms): 240 to 508 s each on 16 vCPUs (AMD EPYC, Intel Xeon)."]}